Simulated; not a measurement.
{"formula": "Y6WO12", "space_group": "R-3", "property": "core-level binding energy in X-ray photoemission", "of": {"line": "O 1s"}, "method": {"name": "HSE06 without the valence electrons' spin–orbit coupling, with a core electron taken out of one atom in a supercell of 38 atoms, and the valence electrons relaxed (ΔSCF)", "program": "dft", "known_error": "In our tests without moments, this calculation in HSE06 missed 25 measured lines of B to Ti by 0.45 eV on average, mostly on the low side."}, "notes": ["The hole leaves the supercell charged. The DFT code adds 0.61 eV for its periodic images, with the electrons' permittivity of 4.1 to 4.3 that it gives in r²SCAN.", "Counted from the valence band's top, an energy tells as much of that top as of the atom's charge, and a spectrum that is counted from the Fermi level would lie higher.", "The sites of O are numbered as the structure lists them, and a value without a site is the mean over its atoms.", "The energies are the calculation's own, with no measured line to set their scale. In the supercell, the DFT code's search for a lower state of the electrons was off. Satellites, vibrations and surfaces are left out.", "The remaining notes are on the crystal's structure and ground state.", "In a wide-gap oxide of Ti, V, Nb, Ta, Mo or W, the gap in r²SCAN is typically 0 to 15% below the measured edge of absorption, by our tests."], "values": {"binding_energy_from_the_valence_band_top_eV": 526.25, "binding_energy_from_the_valence_band_top_by_site_eV": {"O1": 525.91, "O2": 526.59}, "counted_from": "the valence band's top"}, "structure": {"cell": {"a": 9.762, "c": 9.324}, "sites": [["Y", "18f", 0.0419, 0.2545, 0.6439], ["W", "3a", 0, 0, 0], ["O", "18f", 0.0318, 0.2234, 0.4002], ["O", "18f", 0.0374, 0.1824, 0.8878]], "relaxed_in": "r²SCAN", "starting_structure": "a measured one from the Crystallography Open Database"}, "ground_state": {"method": "r²SCAN", "program": "dft", "energy_above_hull_meV_per_atom": 0, "magnetic_order": "none"}, "notes_on_the_results": {"notes": ["The same calculation in plain r²SCAN gives a mean of 527.68 eV. Part of that difference is the core's own, and alike in all of the element's crystals."]}, "run_times": {"this_property": ["HSE06 single point (19 atoms, 18 k-points): 10 s on 16 vCPUs (AMD EPYC).", "r²SCAN DFPT permittivity and Born charges with their ground state (19 atoms, 54 k-points, 54-point k-mesh for the density and further k-points of its own for the field's response): 11 s on 16 vCPUs (AMD EPYC).", "pydefect, image-charge correction: 2 s on 4 vCPUs (Intel Xeon).", "HSE06 ΔSCF core-level binding energy from a ground state and a spin-polarised core-hole run, 2 runs (38 atoms, 9 k-points): 6.3 to 7.4 min each on 16 vCPUs (AMD EPYC).", "r²SCAN single point (19 atoms, 18 k-points): 8 s on 4 vCPUs (AMD EPYC).", "r²SCAN ΔSCF core-level binding energy from a ground state and a spin-polarised core-hole run, 2 runs (38 atoms, 9 k-points): 33 to 34 s each on 16 vCPUs (AMD EPYC).", "Together these used 4.1 vCPU-hours."]}}